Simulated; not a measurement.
{"stack_from_the_bottom_up": "Ir(111) | one sheet of h-BN | Ir(111)", "subject": "The electrical resistance and the adhesion of a thin crystalline layer between two conductors, as at the floor of a via in a chip's wiring.", "series": ["Conductors on both sides of one sheet of h-BN (what changes is the conductor, and with it the match of the lattices)", "Liners between two crystals of Ir(111) (what changes is the liner, which is one sheet, a film of about 1 nm, or a few such films)"], "method": {"structure": "Plane-wave PAW r²SCAN+rVV10 in our DFT code, at 0 K, with a smooth cutoff centred on 570 eV and no spin–orbit coupling. The slab has 162 atoms and 85 Å², with vacuum beyond it and a dipole correction. Its crystals share one plane lattice, at which each bulk was relaxed along the normal. Each lead's outer planes keep that bulk's spacing, and the upper ones move as one block. The rest was relaxed with 12 k-points in the plane and 0.2 eV of Gaussian smearing, without spin.", "search": "The learned potentials PET-MAD-XS and PET-MAD proposed forms, in 405 relaxations and short anneals. Those varied each crystal's translation and twin, and the number of each lead's atoms at its face (by whole formula units), which come from or go to its bulk. 2 of 2 independent searches ended within 0.01 J/m² of PET-MAD's lowest. r²SCAN+rVV10 relaxed 4 forms, and the lowest that kept both leads' crystals whole is given. The faces, their terminations and orientation, and the repeat were chosen, and not searched. The interfaces were kept sharp, so mixing and reaction weren't tried.", "resistance": "Landauer transmission at zero bias between two semi-infinite perfect crystals, from plane-wave PAW DFT in our DFT code, in r²SCAN, PBEsol, LAK (the meta-GGA of Lebeda, Aschebrock and Kümmel) and PBEsol+SOC (with spin–orbit coupling), all on one structure. The junction's potential comes from a slab of 292 atoms, with about 15 Å or more of each crystal, k-points that span 38 Å or more, a Gaussian smearing of 0.1 eV and no search for lower electronic states. Each crystal's potential comes from a bulk run of its own. The plane waves fade out smoothly around 570 eV in r²SCAN, 480 eV in PBEsol, 570 eV in LAK and 480 eV in PBEsol+SOC. The conductance per area, G, is averaged over the electrons' energies at 300 K, with the atoms at rest, and is summed over 74 inequivalent k-points in r²SCAN, on a fixed mesh of 12×12. With G₁ and G₂ the perfect crystals' ballistic conductances, the specific resistance is 1/G − (1/G₁ + 1/G₂)/2, a formula that takes the arriving electrons' directions to be randomised. 1 fΩ m² is 10⁻¹⁵ Ω m².", "adhesion": "The work of adhesion parts two materials. A bare lead is left with a perfect, pure face, for which any atoms come from or go to its bulk, and a film stays on its other side. Each half keeps the stack's plane lattice, and was shaken and relaxed by r²SCAN+rVV10, with no search for reconstructions. The energies are single points with 22 k-points and 0.15 eV of smearing, extrapolated to none, each with a search for lower electronic states, which tries other magnetic orders in r²SCAN+rVV10 only. rev-vdW-DF2 and vdW-DF-cx use r²SCAN+rVV10's structures, scaled evenly to their own mean volume of the two leads."}, "checks_and_errors": {"resistance": "This method missed its lab check. On sharp joins of 27 pairs of elemental metals, the main method differed from the resistances measured in cold, mostly sputtered multilayers by a factor of 1.8 on average, with 16 too high, and several off by over threefold. A magnet counted by a quarter of the sum of its two spins' resistances. Without the 4 pairs that mix most in those samples the mean factor was 1.6. Where two pairs' measurements differ by over 75%, it ordered them rightly 83% of the time. Through a layer of h-BN it was many orders of magnitude under the one measurement, whose transferred sheet may not have been in clean contact. We found no usable measurement for a conducting liner, a residue or a compound's join. As a second code, SIESTA with TBtrans repeated 88 of our smaller junctions in PBEsol, on the same structures and by the same formula. Of those, 53 had a liner or residue, and 81 were drawn at random. It gave no result on 2 more. It hadn't finished 2 more. Our DFT code's whole resistance differed from SIESTA's by a median 1.9%, and by at most 17%.", "adhesion": "Works of adhesion missed our lab check, on 12 similar pairs, nearly all with Cu. Clean cells at 0 K differed from the measurements, most of which were made hot, by 99% of their size on average (10 too high).", "our_tests_of_these_stacks": "In 12 stacks, longer leads with refined k-points moved the resistance by under 4%, but by 9% through graphene. In eight, denser k-points moved the work by under 1%. Relaxing 4 Å more of each lead moved the work by up to 3%, and the resistance by up to 4% in six joins and by 5, 9 and 21% through three crystalline films. In 11 such stacks drawn at random, a search of twice the effort from another seed found a form over 0.01 J/m² lower once, by 0.08 J/m². The match matters more: Mo(001) | TiN(001) | Mo(001) had about three times the resistance and twice the adhesion with Mo[100] along TiN[110], atom for atom, as with their cube axes aligned, at 8:9 cells.", "limits": "The film has no vacancies or grain boundaries, and its atoms are at rest, so it lacks a real film's own resistivity, and its resistance needn't rise with its thickness. A real liner is often amorphous, off its formula or oxidised. A small repeat has no widely spaced misfit dislocations, and fixes the crystals' orientation and strain."}, "layers_in_r²SCAN+rVV10": {"lower Ir": {"crystal": "fcc", "surface_cells": 13, "principal_strains_in_the_plane_percent": [1.2, 1.2], "strain_along_the_normal_percent": -0.6}, "h-BN": {"crystal": "h-BN", "surface_cells": 16, "principal_strains_in_the_plane_percent": [-1.1, -1.1], "height_from_its_lowest_atom_to_its_highest_A": 0.56, "mean_and_largest_distance_of_an_atom_from_its_crystal's_site_A": [0.1, 0.34], "least_angle_between_its_closest_rows_(zigzag_in_the_sheet)_and_those_of_the_crystal_below_deg": 14}, "upper Ir": {"crystal": "fcc", "surface_cells": 13, "principal_strains_in_the_plane_percent": [1.2, 1.2], "strain_along_the_normal_percent": -0.6, "least_angle_between_its_closest_rows_(zigzag_in_the_sheet)_and_those_of_the_crystal_below_deg": 14, "orientation": "the lower lead's, turned by 180° about the normal"}, "atoms_added_to_the_lower_and_the_upper_lead's_perfect_face": [0, 0]}, "resistance": {"by_method": {"r²SCAN": {"specific_resistance_fOhm_m2": 5.99, "conductance_per_fOhm_m2": 0.1532, "perfect_crystal's_ballistic_conductance_per_fOhm_m2": 1.86, "percent_of_channels_reflected": 91.8, "change_in_the_resistance_on_every_other_k_point_percent": 0.4}, "PBEsol": {"specific_resistance_fOhm_m2": 5.09, "conductance_per_fOhm_m2": 0.178, "perfect_crystal's_ballistic_conductance_per_fOhm_m2": 1.88, "percent_of_channels_reflected": 90.6, "change_in_the_resistance_on_every_other_k_point_percent": -2.8}, "LAK": {"specific_resistance_fOhm_m2": 7.15, "conductance_per_fOhm_m2": 0.13, "perfect_crystal's_ballistic_conductance_per_fOhm_m2": 1.83, "percent_of_channels_reflected": 92.9, "change_in_the_resistance_on_every_other_k_point_percent": 1.2}, "PBEsol+SOC": {"specific_resistance_fOhm_m2": 5.88, "conductance_per_fOhm_m2": 0.1552, "perfect_crystal's_ballistic_conductance_per_fOhm_m2": 1.79, "percent_of_channels_reflected": 91.3, "change_in_the_resistance_on_every_other_k_point_percent": -1.5}}, "range_across_methods_as_percent_of_their_mean": 34.2, "what_it_adds_to_a_via_of_10_by_10_nm_in_r²SCAN_ohm": 59.9}, "adhesion": {"lower Ir | h-BN": {"work_of_adhesion_J_m2": {"r²SCAN+rVV10": 0.63, "rev-vdW-DF2": 0.47, "vdW-DF-cx": 0.57}, "work_functions_of_the_parted_faces_in_r²SCAN+rVV10_eV": {"lower half": 5.63, "upper half": 4.7}}, "h-BN | upper Ir": {"work_of_adhesion_J_m2": {"r²SCAN+rVV10": 0.63, "rev-vdW-DF2": 0.47, "vdW-DF-cx": 0.57}, "work_functions_of_the_parted_faces_in_r²SCAN+rVV10_eV": {"lower half": 4.71, "upper half": 5.63}}}, "with_copper_for_comparison": {"Cu(111) | one sheet of h-BN | Cu(111)": {"specific_resistance_fOhm_m2": {"r²SCAN": 11.7, "PBEsol": 9.24, "LAK": 14.3}, "work_of_adhesion_J_m2": {"r²SCAN+rVV10": 0.59, "rev-vdW-DF2": 0.46, "vdW-DF-cx": 0.57}}}, "bonds_and_charges_in_r²SCAN+rVV10": {"lower Ir | h-BN": {"spacing_of_the_two_first_layers_A": 3.24, "their_ranges_of_heights_A": [0.04, 0.56], "pairs_of_the_two_materials": {"Ir-B": {"shortest_A": 3.33}, "Ir-N": {"shortest_A": 2.87}}, "atoms_at_the_interface": {"lower Ir": {"Ir": {"atoms": 13, "mean_bader_charge_e": -0.08}}, "h-BN": {"B": {"atoms": 16, "mean_bader_charge_e": 2.32}, "N": {"atoms": 16, "mean_bader_charge_e": -2.31}}}}, "h-BN | upper Ir": {"spacing_of_the_two_first_layers_A": 3.26, "their_ranges_of_heights_A": [0.56, 0.02], "pairs_of_the_two_materials": {"B-Ir": {"shortest_A": 3.23}, "N-Ir": {"shortest_A": 3.05}}, "atoms_at_the_interface": {"h-BN": {"B": {"atoms": 16, "mean_bader_charge_e": 2.32}, "N": {"atoms": 16, "mean_bader_charge_e": -2.31}}, "upper Ir": {"Ir": {"atoms": 13, "mean_bader_charge_e": -0.08}}}}, "the leads' deeper relaxed planes": {"lower Ir": {"Ir": {"atoms": 26, "mean_bader_charge_e": 0.04}}, "upper Ir": {"Ir": {"atoms": 26, "mean_bader_charge_e": 0.04}}}, "net_bader_charge_e_per_nm2": {"lower Ir": -0.1, "h-BN": 0.1, "upper Ir": -0.1}}, "structure": {"about": "The relaxed slab. Its first 26 atoms and its next 26 are perfect crystal, which the lower and the upper lead continue.", "cell_A": [[9.8884, 0.0, 0.0], [-4.9442, 8.5636, 0.0], [0.0, 0.0, 38.0]], "atoms_A": [["Ir", 5.325, 4.392, 8.7], ["Ir", 4.564, 7.027, 8.7], ["Ir", 8.747, 1.098, 8.7], ["Ir", -1.902, 3.733, 8.7], ["Ir", -2.662, 6.368, 8.7], ["Ir", 1.521, 0.439, 8.7], ["Ir", 0.761, 3.074, 8.7], ["Ir", 0.0, 5.709, 8.7], ["Ir", -0.761, 8.344, 8.7], ["Ir", 3.423, 2.415, 8.7], ["Ir", 2.662, 5.05, 8.7], ["Ir", 1.902, 7.685, 8.7], ["Ir", 6.085, 1.757, 8.7], ["Ir", 4.184, 5.49, 6.5], ["Ir", 3.423, 8.124, 6.5], ["Ir", 7.606, 2.196, 6.5], ["Ir", 6.846, 4.831, 6.5], ["Ir", -3.803, 7.466, 6.5], ["Ir", 0.38, 1.537, 6.5], ["Ir", -0.38, 4.172, 6.5], ["Ir", -1.141, 6.807, 6.5], ["Ir", 3.043, 0.878, 6.5], ["Ir", 2.282, 3.513, 6.5], ["Ir", 1.521, 6.148, 6.5], ["Ir", 5.705, 0.22, 6.5], ["Ir", 4.944, 2.855, 6.5], ["Ir", -0.362, 4.148, 28.282], ["Ir", 0.399, 1.513, 28.282], ["Ir", -3.785, 7.442, 28.282], ["Ir", 6.864, 4.807, 28.282], ["Ir", 7.625, 2.172, 28.282], ["Ir", 3.441, 8.101, 28.282], ["Ir", 4.202, 5.466, 28.282], ["Ir", 4.963, 2.831, 28.282], ["Ir", 5.723, 0.196, 28.282], ["Ir", 1.54, 6.124, 28.282], ["Ir", 2.3, 3.489, 28.282], ["Ir", 3.061, 0.854, 28.282], ["Ir", -1.123, 6.783, 28.282], ["Ir", -1.503, 5.246, 30.482], ["Ir", -0.742, 2.611, 30.482], ["Ir", -4.926, 8.54, 30.482], ["Ir", 5.723, 5.905, 30.482], ["Ir", 6.484, 3.27, 30.482], ["Ir", 7.244, 0.635, 30.482], ["Ir", 3.061, 6.564, 30.482], ["Ir", 3.822, 3.929, 30.482], ["Ir", 4.582, 1.294, 30.482], ["Ir", 0.399, 7.222, 30.482], ["Ir", 1.159, 4.587, 30.482], ["Ir", 1.92, 1.952, 30.482], ["Ir", -2.264, 7.881, 30.482], ["Ir", 8.745, 1.099, 15.232], ["Ir", -1.904, 3.729, 15.232], ["Ir", -2.664, 6.371, 15.24], ["Ir", 1.524, 0.436, 15.24], ["Ir", 0.763, 3.059, 15.241], ["Ir", -0.015, 5.7, 15.245], ["Ir", -0.765, 8.341, 15.24], ["Ir", 3.436, 2.407, 15.245], ["Ir", 2.662, 5.05, 15.273], ["Ir", 1.888, 7.689, 15.24], ["Ir", 6.087, 1.756, 15.231], ["Ir", 5.334, 4.4, 15.24], ["Ir", 4.564, 7.042, 15.245], ["Ir", 7.607, 2.194, 13.079], ["Ir", 6.848, 4.83, 13.083], ["Ir", -3.806, 7.463, 13.087], ["Ir", 0.38, 1.534, 13.084], ["Ir", -0.376, 4.165, 13.087], ["Ir", -1.138, 6.803, 13.087], ["Ir", 3.043, 0.88, 13.087], ["Ir", 2.286, 3.515, 13.096], ["Ir", 1.522, 6.141, 13.096], ["Ir", 5.704, 0.219, 13.083], ["Ir", 4.946, 2.859, 13.086], ["Ir", 4.179, 5.49, 13.096], ["Ir", 3.417, 8.121, 13.087], ["Ir", 6.465, 3.293, 10.889], ["Ir", 5.704, 5.928, 10.893], ["Ir", 0.0, -0.001, 10.892], ["Ir", -0.76, 2.634, 10.889], ["Ir", -1.521, 5.269, 10.892], ["Ir", -2.282, 7.904, 10.896], ["Ir", 1.902, 1.976, 10.893], ["Ir", 1.142, 4.61, 10.892], ["Ir", 0.381, 7.244, 10.893], ["Ir", 4.564, 1.317, 10.892], ["Ir", 3.803, 3.952, 10.892], ["Ir", 3.042, 6.585, 10.892], ["Ir", 7.226, 0.657, 10.889], ["B", 6.369, 0.061, 18.493], ["B", 3.896, 0.06, 18.654], ["B", 1.417, 0.066, 18.669], ["B", 8.838, 0.064, 18.503], ["B", 7.599, 2.203, 18.519], ["B", 5.127, 2.198, 18.49], ["B", 2.653, 2.201, 18.472], ["B", 0.181, 2.208, 18.5], ["B", -1.057, 4.345, 18.496], ["B", 6.359, 4.338, 18.506], ["B", 3.894, 4.338, 18.282], ["B", 1.413, 4.343, 18.275], ["B", 0.183, 6.486, 18.471], ["B", -2.292, 6.48, 18.668], ["B", 5.127, 6.483, 18.492], ["B", 2.659, 6.49, 18.281], ["N", 7.604, 0.775, 18.495], ["N", 5.131, 0.77, 18.573], ["N", 2.659, 0.782, 18.681], ["N", 0.185, 0.782, 18.593], ["N", -1.055, 2.92, 18.496], ["N", 6.36, 2.912, 18.495], ["N", 3.889, 2.909, 18.374], ["N", 1.418, 2.918, 18.387], ["N", 0.178, 5.061, 18.374], ["N", -2.296, 5.055, 18.59], ["N", 5.124, 5.054, 18.403], ["N", 2.655, 5.057, 18.144], ["N", 1.422, 7.198, 18.384], ["N", -1.049, 7.191, 18.679], ["N", -3.534, 7.197, 18.701], ["N", 3.897, 7.2, 18.39], ["Ir", 3.051, 0.864, 21.73], ["Ir", -1.111, 6.788, 21.731], ["Ir", -0.357, 4.147, 21.746], ["Ir", 0.387, 1.51, 21.742], ["Ir", -3.788, 7.429, 21.728], ["Ir", 6.872, 4.799, 21.743], ["Ir", 7.624, 2.171, 21.752], ["Ir", 3.436, 8.094, 21.746], ["Ir", 4.198, 5.458, 21.74], ["Ir", 4.96, 2.836, 21.746], ["Ir", 5.725, 0.205, 21.744], ["Ir", 1.545, 6.125, 21.741], ["Ir", 2.295, 3.494, 21.741], ["Ir", 1.917, 1.951, 23.893], ["Ir", -2.264, 7.88, 23.886], ["Ir", -1.499, 5.25, 23.893], ["Ir", -0.741, 2.609, 23.899], ["Ir", -4.923, 8.533, 23.892], ["Ir", 5.724, 5.902, 23.893], ["Ir", 6.484, 3.27, 23.899], ["Ir", 7.244, 0.632, 23.9], ["Ir", 3.062, 6.56, 23.898], ["Ir", 3.82, 3.927, 23.898], ["Ir", 4.576, 1.292, 23.893], ["Ir", 0.4, 7.222, 23.894], ["Ir", 1.16, 4.588, 23.898], ["Ir", 0.779, 3.049, 26.091], ["Ir", 1.54, 0.413, 26.091], ["Ir", -2.643, 6.344, 26.09], ["Ir", -1.882, 3.709, 26.09], ["Ir", 8.766, 1.071, 26.09], ["Ir", 4.583, 7.001, 26.091], ["Ir", 5.343, 4.367, 26.091], ["Ir", 6.102, 1.733, 26.09], ["Ir", 1.919, 7.66, 26.091], ["Ir", 2.681, 5.026, 26.092], ["Ir", 3.44, 2.391, 26.091], ["Ir", -0.744, 8.32, 26.091], ["Ir", 0.019, 5.685, 26.091]]}, "run_times": ["r²SCAN+rVV10 relaxation of a bulk crystal, in our DFT code, 2 runs (1 to 4 atoms): 9 to 16 s each on 16 vCPUs (AMD EPYC).", "r²SCAN+rVV10 relaxation of the bulk crystals on their common plane lattice, in our DFT code (1 atoms): 31 s on 16 vCPUs (AMD EPYC).", "search for the stack's forms with the learned potentials PET-MAD-XS and PET-MAD, 2 runs (162 atoms): 890 to 1,534 s each on 16 vCPUs (AMD EPYC).", "r²SCAN+rVV10 relaxation of the stack, in our DFT code, 2 runs (162 atoms): 138 to 149 s each on one H100.", "r²SCAN+rVV10 relaxation of the stack, in our DFT code, 2 runs (161 to 162 atoms): 2,854 to 2,958 s each on 32 vCPUs (AMD EPYC).", "r²SCAN+rVV10 single point of a strained bulk crystal, in our DFT code (1 atoms): 15 s on 16 vCPUs (AMD EPYC).", "r²SCAN+rVV10 single point, in our DFT code, 3 runs (97 to 162 atoms): 69 to 113 s each on one H100.", "r²SCAN+rVV10 relaxation of one of the parted halves, in our DFT code, 4 runs (65 to 97 atoms): 129 to 473 s each on 16 vCPUs (AMD EPYC, Intel Xeon).", "r²SCAN+rVV10 single point, in our DFT code, 2 runs (65 atoms): 1,890 to 2,247 s each on 16 vCPUs (Intel Xeon).", "rev-vdW-DF2 relaxation of a bulk crystal, in our DFT code (1 atoms): 8 s on 16 vCPUs (AMD EPYC).", "rev-vdW-DF2 single point, in our DFT code, in which at least one calculation stopped for want of memory, 4 runs: 198 to 1,297 s each on 16 vCPUs (AMD EPYC, Intel Xeon).", "rev-vdW-DF2 single point, in our DFT code, 3 runs (65 to 97 atoms): 398 to 1,167 s each on 32 vCPUs (AMD EPYC, Intel Xeon).", "vdW-DF-cx relaxation of a bulk crystal, in our DFT code (1 atoms): 12 s on 16 vCPUs (AMD EPYC).", "vdW-DF-cx single point, in our DFT code, 2 runs (65 atoms): 1,055 to 1,338 s each on 16 vCPUs (AMD EPYC, Intel Xeon).", "r²SCAN+rVV10 single point, in our DFT code, in which at least one calculation stopped for want of memory, 2 runs: 434 to 670 s each on 16 vCPUs (AMD EPYC).", "rev-vdW-DF2 single point, in our DFT code, 2 runs (97 to 162 atoms): 39 to 57 s each on one H100.", "vdW-DF-cx single point, in our DFT code, in which at least one calculation stopped for want of memory, 2 runs: 238 to 260 s each on 16 vCPUs (AMD EPYC, Intel Xeon).", "vdW-DF-cx single point, in our DFT code, 2 runs (97 to 162 atoms): 41 to 89 s each on one H100.", "vdW-DF-cx single point, in our DFT code (97 atoms): 1,138 s on 32 vCPUs (Intel Xeon).", "r²SCAN transmission in our DFT code (292 atoms): 227 s on one H100.", "PBEsol transmission in our DFT code (292 atoms): 163 s on one H100.", "LAK transmission in our DFT code (292 atoms): 215 s on one H100.", "transmission in our DFT code, with no result as it ran out of memory: 159 s on one H100.", "PBEsol+SOC transmission in our DFT code, in which at least one calculation stopped for want of memory: 8 s on 32 vCPUs (Intel Xeon).", "PBEsol+SOC transmission in our DFT code (292 atoms): 1,593 s on one H100."]}